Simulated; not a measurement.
{"formula": "Mg8IrAg2", "space_group": "Immm", "property": "plasma frequency and Fermi velocity", "method": {"name": "r²SCAN", "program": "Our DFT code and BoltzTraP2 26.3.1", "known_error": "In our tests on 28 metals, its plasma frequencies missed the measured ones by 13% in the median and were mostly too high, most of all in the magnets Fe and FeSn, at 1.7 and 2.6 times the measured."}, "notes": ["BoltzTraP2 interpolated the bands from 454 irreducible k-points. The sums over the Fermi surface are at 300 K, without spin–orbit coupling. The plasma frequency is Drude's, unscreened. All electrons are taken to have one mean free path λ, which isn't calculated. Correlations that make electrons heavier are left out."], "values": {"plasma_frequency_eV": 4.99, "rms_fermi_velocity_1e5_m_per_s": 7.59, "resistivity_times_mean_free_path_1e-16_ohm_m2": 15.7, "lowest_plasma_frequency_eV": 3.88, "highest_plasma_frequency_eV": 5.95, "resistivity_times_mean_free_path_along_best_axis_1e-16_ohm_m2": 12.0, "resistivity_times_mean_free_path_along_worst_axis_1e-16_ohm_m2": 24.6}, "structure": {"cell": {"a": 4.523, "b": 7.444, "c": 12.457}, "sites": [["Mg", "4g", 0, 0.2984, 0], ["Mg", "4i", 0, 0, 0.1387], ["Mg", "8l", 0, 0.2263, 0.3499], ["Ir", "2b", 0, 0.5, 0.5], ["Ag", "4j", 0.5, 0, 0.3062]], "relaxed_in": "r²SCAN", "starting_structure": "a calculated one from the Alexandria database"}, "ground_state": {"method": "r²SCAN", "program": "our DFT code", "energy_above_hull_meV_per_atom": 41, "magnetic_order": "none"}, "repeats": [{"of": "a sum over the Fermi surface", "report": ["Fermi surface at 300 K, on the structure that our DFT code relaxed, by BoltzTraP2 on VASP's bands in r²SCAN without spin–orbit coupling.", "The plasma frequency is 5.98 eV along a, 5.12 along b and 3.92 along c, with a root mean square of 5.08. The root-mean-square velocity is 7.72 × 10⁵ m/s. On its own k-mesh and at 300 K, this sum has 0.32 states per eV and atom at the Fermi level.", "With one mean free path for all electrons, the resistivity times that path is 12.0 × 10⁻¹⁶ Ω m² along a, 14.1 along b and 24.3 along c, with a harmonic mean of 15.4.", "Each run chooses its own uniform k-mesh, which here has 7,776 points, so part of any difference from another run may be the mesh's."], "run_times": {"this_calculation": ["BoltzTraP2, band interpolation and Boltzmann transport, 4 runs (11 atoms): from 7 s (5 bands, 77 irreducible k-points) to 11 s (6 bands, 1,151 irreducible k-points) on 4 vCPUs (AMD EPYC), summing to 36 s."]}}], "notes_on_the_results": {"notes": ["The plasma frequency is 5.95 eV along a, 4.94 along b and 3.88 along c, with a root mean square of 4.99. On their own k-mesh, these sums have 0.32 states per eV and atom at the Fermi level.", "The resistivity times λ is 12.0 × 10⁻¹⁶ Ω m² along a, 14.9 along b and 24.6 along c, with a harmonic mean of 15.7."]}, "run_times": {"this_property": ["Our DFT code, r²SCAN single point with band energies, 5 runs (11 atoms, 240 k-points): from 9 s (bands at 77 k-points) to 19 s (bands at 320 k-points) on 16 vCPUs (AMD EPYC), summing to 71 s.", "BoltzTraP2, band interpolation and Boltzmann transport, 3 runs (11 atoms): from 7 s (5 bands, 77 irreducible k-points) to 9 s (6 bands, 454 irreducible k-points) on 4 vCPUs (AMD EPYC), summing to 24 s.", "Together these used 21 vCPU-minutes."]}}